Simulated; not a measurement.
{"formula": "BaBi2CoO2(PO4)2", "space_group": "P2_1/c", "property": "orbital make-up of the electronic states", "method": {"name": "r²SCAN+U (U = 2.3 eV on Co), with Löwdin's projections of the states", "program": "our DFT code", "known_error": "In our tests on eleven compounds of Cr to Ni, VASP's U, which acts on other orbitals than our DFT code's, gave the d states 1 to 9 points more of the valence edge, in one made the lowest empty state another band's, and moved the d states' centre up by up to 0.4 eV and the anion's p down by up to 0.6 in the five where those were compared, while another choice of orbitals often changes a share by 10 to 60% of itself."}, "notes": ["Our DFT code projects the states on free atoms' orbitals, made orthogonal by Löwdin's method, and our own script averages over energy, so counts and shares are approximate.", "A shell's centre is the mean energy of the middle 80% of its filled states, over all its element's atoms, and its marks are the means around their 10% and 90% points. Its count includes its share of the bonds, so a formally empty shell has one too.", "What a shell has below the lowest energy that is counted, as in the 2s bands of N, O and F, is left out, so its count can be short.", "Energies are from the valence-band top, and states are counted down to −12 eV, or −17 for Ba 5p and Bi 6s. A shell may have gaps between its marks, so its centre is a mean and needn't be a level. Weight in a distant band can pull a mark far out, and the centre too.", "The U lowers the filled states of the shell that it acts on and raises the empty ones, so these figures depend on its size.", "The shares of the highest filled and the lowest empty state are means over any states that are degenerate with them. Those within 0.3 eV can differ, since a flatter band nearby can outweigh that state.", "The rest of the states lies in shells that aren't named, such as most elements' outer s, or in no orbital, as between the atoms. Most metals' empty p shells aren't projected on, so their neighbours' counts and shares take in part of that weight.", "The empty d shell of Ba is projected on for the shares, and not for the counts.", "The d shell of Ba is wide enough to take in part of the neighbours' states, so its weight in the filled states can be too high.", "These states are calculated without spin–orbit coupling, which would split Ba 5p and Bi 6p.", "The remaining notes are on the crystal's structure and ground state.", "In our tests on oxides, the gap in r²SCAN with a U missed measured ones by 0.5 eV on average, and was about as often too wide as too narrow.", "With spin–orbit coupling a gap in r²SCAN+U is usually too narrow, so it needn't be nearer the real one than the gap without.", "r²SCAN+U can choose the wrong magnetic order, or give one to a crystal that really has none."], "caution": "The crystal's structure or ground state is in some doubt; see the notes after the results.", "structure": {"cell": {"a": 12.096, "b": 5.46, "c": 13.83, "beta": 105.07}, "sites": [["Ba", "4e", 0.1096, 0.1863, 0.3736], ["Bi", "4e", 0.2318, 0.7354, 0.1574], ["Bi", "4e", 0.4672, 0.2088, 0.3211], ["Co", "4e", 0.3592, 0.2448, 0.0725], ["P", "4e", 0.0774, 0.2282, 0.1164], ["P", "4e", 0.3422, 0.7314, 0.4216], ["O", "4e", 0.036, 0.7319, 0.9599], ["O", "4e", 0.0767, 0.5095, 0.6776], ["O", "4e", 0.1021, 0.0578, 0.6946], ["O", "4e", 0.1805, 0.2145, 0.0696], ["O", "4e", 0.2591, 0.684, 0.8212], ["O", "4e", 0.3166, 0.0371, 0.9423], ["O", "4e", 0.3185, 0.597, 0.0028], ["O", "4e", 0.3883, 0.0266, 0.7003], ["O", "4e", 0.3941, 0.5242, 0.6842], ["O", "4e", 0.4657, 0.7386, 0.9147]], "relaxed_in": "r²SCAN+U (U = 2.3 eV on Co)", "starting_structure": "a calculated one from the Open Quantum Materials Database"}, "values": {"filled_shells": {"Ba 5p": {"electrons_per_atom": 6.0, "centre_eV": -10.74, "lower_mark_eV": -10.9, "upper_mark_eV": -9.4}, "Bi 6s": {"electrons_per_atom": 1.8, "centre_eV": -8.39, "lower_mark_eV": -10.4, "upper_mark_eV": -1.3}, "Bi 6p": {"electrons_per_atom": 1.3, "centre_eV": -3.99, "lower_mark_eV": -6.4, "upper_mark_eV": -1.3}, "Co 3d": {"electrons_per_atom": 7.2, "centre_eV": -2.41, "lower_mark_eV": -5.2, "upper_mark_eV": -0.2}, "P 3p": {"electrons_per_atom": 1.0, "centre_eV": -5.44, "lower_mark_eV": -6.6, "upper_mark_eV": -3.0}, "O 2p": {"electrons_per_atom": 5.1, "centre_eV": -3.16, "lower_mark_eV": -6.7, "upper_mark_eV": -1.0}}, "shares_within_0.3_eV_of_the_valence_band_top_percent": {"Co 3d": 64, "O 2p": 31, "Bi 6p": 2, "Bi 6s": 1, "the rest": 1}, "shares_within_0.3_eV_of_the_conduction_band_bottom_percent": {"Co 3d": 71, "Bi 6p": 19, "O 2p": 4, "Ba 5d": 1, "the rest": 5}, "shares_of_the_highest_filled_state_percent": {"Co 3d": 61, "O 2p": 37, "Bi 6s": 1, "Bi 6p": 1, "the rest": 1}, "shares_of_the_lowest_empty_state_percent": {"Bi 6p": 66, "Co 3d": 7, "O 2p": 5, "Ba 5d": 2, "Bi 6s": 1, "P 3p": 1, "the rest": 19}, "other_spins_edge_below_the_valence_band_top_eV": 0.27, "other_spins_edge_above_the_conduction_band_bottom_eV": 0.01, "top_and_bottom_have_opposite_spins": false}, "ground_state": {"method": "r²SCAN+U", "program": "our DFT code", "energy_above_hull_meV_per_atom": 0, "magnetic_order": "ferromagnetic", "kind_of_order_is_decided_in_this_method": false}, "notes_on_the_results": {"notes": ["The highest energy at which Ba 5p holds most of the states is −10.58 eV, with no empty range between that and the next filled states.", "The remaining notes are on the crystal's structure and ground state.", "The magnetic order is undecided, since the lowest states are too close to rank with confidence.", "The gap depends on the order: in r²SCAN+U and on the same k-points, another state, with opposed spins and no net moment, has a gap that is 0.08 eV wider.", "The electrons with a U may settle in several states, and this is the lowest that a search found in this cell.", "The ground state's band edges weren't searched for again with spin–orbit coupling, so its gap with that may be too wide."]}, "run_times": {"this_property": ["Our DFT code, r²SCAN+U single point with density of states, 2 runs (64 atoms, 45 k-points, 250-point k-mesh for the density of states, spin-polarised): 8.0 to 8.2 min each on 16 vCPUs (AMD EPYC).", "Of these, the runs added for the analysis of the shells (methods run: r²SCAN+U) used 2.2 vCPU-hours.", "Of these, the runs added for the analysis of the band edges (methods run: r²SCAN+U) used 2.1 vCPU-hours.", "A calculation may also rest on runs that weren't added for it."]}}